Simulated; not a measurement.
{"formula": "BaYb(CN2)Cl2", "space_group": "Cm", "property": "spin–orbit splittings at the band edges", "method": {"name": "r²SCAN with spin–orbit coupling", "program": "dft", "known_error": "In our tests on 11 semiconductors with no atom heavier than tellurium, r²SCAN's split-off energies were typically 5% under the measured ones (in Carrier and Wei, arXiv:cond-mat/0403409), while its gaps are usually too narrow, and its spin splittings have had only one test against measurement (Sakano et al., arXiv:1205.3005)."}, "notes": ["The bands, and so the gap, were made self-consistent with spin–orbit coupling, with no atom moved.", "Coordinates of k are in the reciprocal axes of the conventional cell.", "The remaining notes are on the crystal's structure and ground state.", "r²SCAN binds trivalent Yb too weakly, by about 0.6 eV for each Yb atom beyond its usual error, and divalent YbCl₂ by 0.4, in our tests against measurement.", "r²SCAN puts ytterbium's filled 4f states too high, so the real gap may be much wider than r²SCAN's.", "With spin–orbit coupling a gap in r²SCAN is usually too narrow, so it needn't be nearer the real one than the gap without."], "values": {"r²SCAN_gap_without_the_coupling_eV": 0.76, "r²SCAN_gap_with_the_coupling_eV": 0.34, "valence_top_at": "near k = (1, 0.14, 0)", "conduction_bottom_at": "Γ", "valence_spin_splitting_meV": 14, "conduction_spin_splitting_meV": 0, "conduction_spin_splitting_coefficient_α_eV_Å": "under 0.05"}, "structure": {"cell": {"a": 9.657, "b": 4.237, "c": 7.375, "beta": 97.91}, "sites": [["Ba", "2a", 0, 0, 0], ["Yb", "2a", 0.3644, 0, 0.5432], ["C", "2a", 0.677, 0, 0.7411], ["N", "2a", 0.5612, 0, 0.7926], ["N", "2a", 0.7928, 0, 0.6886], ["Cl", "2a", 0.0511, 0, 0.4354], ["Cl", "2a", 0.3118, 0, 0.1528]], "relaxed_in": "r²SCAN", "starting_structure": "a calculated one from the Open Quantum Materials Database"}, "ground_state": {"method": "r²SCAN", "program": "dft", "energy_above_hull_meV_per_atom": 84, "magnetic_order": "none"}, "notes_on_the_results": {"notes": ["Without the coupling, neither edge is a threefold level that lies clear of the other bands, so no split-off energy is given.", "Spins at the valence edge: the band's two branches lie 14 meV apart, with their spins along [1 0 −1]. The edge is a valley away from the k-points at which time reversal makes them meet, so it has no linear coefficient.", "Spins at the conduction edge: the band's two branches lie within 1 meV of each other. Near Γ they have no splitting that is linear in k, or one with a coefficient under 0.05 eV Å. The fit gives about 0.040, which is too small to be resolved here."]}, "run_times": {"this_property": ["r²SCAN+SOC single point with band energies (7 atoms, 108 k-points, with a search for the band edges over many further k-points): 55 s on 16 vCPUs (Intel Xeon)."]}}